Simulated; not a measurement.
{"formula": "Sc8Ag2Zn", "space_group": "C2/m", "property": "plasma frequency and Fermi velocity", "method": {"name": "r²SCAN", "program": "The DFT code and BoltzTraP2 26.3.1", "known_error": "In our tests on 28 metals, its plasma frequencies missed the measured ones by 13% in the median and were mostly too high, most of all in the magnets Fe and FeSn, at 1.7 and 2.6 times the measured."}, "notes": ["BoltzTraP2 interpolated the bands from 1990 irreducible k-points. The sums over the Fermi surface are at 300 K, without spin–orbit coupling. The plasma frequency is Drude's, unscreened. All electrons are taken to have one mean free path λ, which isn't calculated. Correlations that make electrons heavier are left out."], "caution": "The crystal's structure or ground state is in some doubt; see the notes after the results.", "structure": {"cell": {"a": 16.299, "b": 4.852, "c": 6.467, "beta": 108.69}, "sites": [["Sc", "4i", 0.0961, 0, 0.4527], ["Sc", "4i", 0.1664, 0, 0.9674], ["Sc", "4i", 0.3056, 0, 0.7047], ["Sc", "4i", 0.4729, 0, 0.2137], ["Ag", "4i", 0.3177, 0, 0.2958], ["Zn", "2a", 0, 0, 0]], "relaxed_in": "r²SCAN", "starting_structure": "a calculated one from the Alexandria database"}, "values": {"plasma_frequency_eV": 0.83, "rms_fermi_velocity_1e5_m_per_s": 1.4, "resistivity_times_mean_free_path_1e-16_ohm_m2": 112, "lowest_plasma_frequency_eV": 0.68, "highest_plasma_frequency_eV": 0.9, "resistivity_times_mean_free_path_along_best_axis_1e-16_ohm_m2": 95.6, "resistivity_times_mean_free_path_along_worst_axis_1e-16_ohm_m2": 170}, "ground_state": {"method": "r²SCAN", "program": "dft", "energy_above_hull_meV_per_atom": 26, "magnetic_order": "none", "kind_of_order_is_decided_in_this_method": false}, "notes_on_the_results": {"notes": ["The plasma frequency is 0.90 eV along b, 0.89 at 9° from the normal to the bc plane and 0.68 at 9° from c, with a root mean square of 0.83. On their own k-mesh, these sums have 0.29 states per eV and atom at the Fermi level.", "The resistivity times λ is 95.6 × 10⁻¹⁶ Ω m² along b, 96.2 at 7° from the normal to the bc plane and 170 at 7° from c, with a harmonic mean of 112.", "The remaining notes are on the crystal's structure and ground state.", "The magnetic order is undecided, since the lowest states are too close to rank with confidence."]}, "run_times": {"this_property": ["r²SCAN single point with band energies, 7 runs (11 atoms, 200 k-points): from 12 s (bands at 95 k-points) to 60 s (bands at 1,990 k-points) on 16 vCPUs (AMD EPYC), summing to 3.5 min.", "BoltzTraP2, band interpolation and Boltzmann transport, 4 runs (11 atoms, 8 bands): from 4 s (95 irreducible k-points) to 21 s (1,990 irreducible k-points) on 4 vCPUs (AMD EPYC), summing to 35 s.", "Together these used 58 vCPU-minutes."]}}